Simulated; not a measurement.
{"formula": "VF5", "space_group": "Pnma", "property": "phonon spectrum", "method": {"name": "harmonic phonons by finite displacements in r²SCAN+rVV10", "program": "The DFT code for the forces and phonopy 4.13 for the interpolation, with our own scripts for the force constants and sums", "known_error": "In our tests of r²SCAN on insulators without moments, the highest optical frequency at Γ, without any longitudinal shift, was typically 1.3% from the measured one (91 crystals) and the entropy at 298 K 1.2% (62), with nine in ten within about 6 and 4%, but one soft polar mode was 30% too low."}, "notes": ["The force constants are from frozen waves at 8 distinct wavevectors, on a superlattice that is at least 10 Å across.", "The LO–TO splitting is from Born charges and ε∞ found by perturbation theory with r²SCAN.", "The optical frequencies at Γ are without the shift of the longitudinal modes.", "The sums over the modes are given whether or not the crystal survives to each temperature, and leave out anharmonicity and thermal expansion.", "An instability between the calculated wavevectors could be missed, as could a weak one to a uniform strain.", "The Debye temperature is that of a Debye spectrum with the same mean frequency, and can lie far from the usual one, which rests on the sound waves.", "The dispersion's lines are in the reciprocal axes of the conventional cell, and run from Γ up to the wave that doubles the primitive cell. A point with * is interpolated, which is least sure for the lowest branches, and can make a real mode imaginary. At ζ = 0 the longitudinal modes have their shift for that direction. Only the lowest and the highest modes are listed, and … stands for the rest.", "Wavevectors q are in the reciprocal axes of the conventional cell.", "The remaining notes are on the crystal's structure and ground state.", "The gap of a halide in r²SCAN+rVV10 is typically 25 to 35% too narrow, by our tests."], "caution": "Some of these results are doubtful; see the notes after them.", "values": {"has_imaginary_modes": null, "highest_frequency_cm-1": 851, "optical_frequencies_at_gamma_cm-1": [15, 20, 21, 26, 30, 35, 35, 37, 37, 41, 47, 50, 50, 53, 53, 55, 65, 71, 73, 87, 89, 89, 91, 97, 98, 107, 111, 123, 126, 126, 131, 140, 143, 144, 146, 150, 152, 159, 161, 163, 163, 172, 176, 181, 181, 186, 187, 188, 196, 197, 197, 198, 198, 216, 218, 220, 220, 230, 239, 245, 245, 246, 247, 248, 248, 270, 273, 273, 275, 280, 282, 283, 285, 293, 295, 296, 297, 300, 302, 305, 305, 312, 313, 315, 315, 326, 327, 328, 329, 330, 331, 337, 337, 378, 378, 383, 384, 391, 392, 397, 402, 430, 430, 435, 435, 489, 493, 501, 507, 678, 682, 683, 686, 695, 697, 698, 699, 735, 736, 744, 745, 748, 752, 752, 756, 762, 766, 766, 775, 776, 780, 780, 785, 788, 793, 799, 808, 815, 830, 835, 847], "highest_longitudinal_frequency_at_gamma_cm-1": 851, "frequencies_at_zone_boundary_cm-1": {"q = (0, 0, 1/2)": [10, 10, 13, 13, 28, 28, 29, 29, 30, 30, 34, 34, 40, 40, 51, 51, 52, 52, 65, 65, 71, 71, 88, 88, 90, 90, 98, 98, 109, 109, 124, 124, 130, 130, 141, 141, 145, 145, 151, 151, 160, 160, 163, 163, 173, 173, 181, 181, 187, 187, 191, 191, 197, 197, 198, 198, 217, 217, 220, 220, 234, 234, 245, 245, 247, 247, 248, 248, 272, 272, 273, 273, 282, 282, 284, 284, 295, 295, 297, 297, 304, 304, 305, 305, 312, 312, 315, 315, 327, 327, 328, 328, 330, 330, 338, 338, 378, 378, 384, 384, 391, 391, 402, 402, 430, 430, 435, 435, 491, 491, 505, 505, 679, 679, 685, 685, 695, 695, 699, 699, 736, 736, 745, 745, 750, 750, 754, 754, 764, 764, 778, 778, 778, 778, 787, 787, 796, 796, 812, 812, 832, 832, 849, 849], "q = (1/2, 0, 1/2)": [15, 15, 30, 30, 32, 32, 35, 35, 43, 43, 45, 45, 50, 50, 59, 59, 61, 61, 68, 68, 70, 70, 89, 89, 92, 92, 96, 96, 116, 116, 123, 123, 128, 128, 135, 135, 140, 140, 153, 153, 155, 155, 158, 158, 182, 182, 185, 185, 186, 186, 186, 186, 200, 200, 201, 201, 220, 220, 224, 224, 238, 238, 240, 240, 240, 240, 242, 242, 277, 277, 280, 280, 285, 285, 293, 293, 297, 297, 302, 302, 304, 304, 307, 307, 307, 307, 312, 312, 329, 329, 330, 330, 334, 334, 335, 335, 381, 381, 381, 381, 394, 394, 395, 395, 433, 433, 433, 433, 508, 508, 517, 517, 678, 678, 680, 680, 704, 704, 706, 706, 748, 748, 755, 755, 759, 759, 760, 760, 767, 767, 771, 771, 772, 772, 779, 779, 799, 799, 802, 802, 828, 828, 832, 832], "q = (1/2, 0, 0)": [18, 18, 27, 27, 30, 30, 36, 36, 39, 39, 49, 49, 53, 53, 59, 59, 61, 61, 65, 65, 71, 71, 89, 89, 92, 92, 96, 96, 117, 117, 120, 120, 131, 131, 133, 133, 140, 140, 153, 153, 154, 154, 158, 158, 182, 182, 184, 184, 186, 186, 187, 187, 201, 201, 201, 201, 220, 220, 224, 224, 238, 238, 240, 240, 240, 240, 242, 242, 277, 277, 280, 280, 284, 284, 294, 294, 297, 297, 302, 302, 304, 304, 307, 307, 308, 308, 313, 313, 329, 329, 330, 330, 334, 334, 336, 336, 381, 381, 381, 381, 394, 394, 395, 395, 433, 433, 433, 433, 506, 506, 520, 520, 678, 678, 679, 679, 702, 702, 708, 708, 748, 748, 754, 754, 760, 760, 760, 760, 767, 767, 769, 769, 771, 771, 783, 783, 798, 798, 805, 805, 822, 822, 835, 835], "q = (0, 1/2, 0)": [32, 32, 36, 36, 53, 53, 54, 54, 59, 59, 61, 61, 64, 64, 67, 67, 82, 82, 84, 84, 87, 87, 91, 91, 112, 112, 115, 115, 115, 115, 120, 120, 150, 150, 152, 152, 162, 162, 166, 166, 168, 168, 168, 168, 172, 172, 174, 174, 186, 186, 192, 192, 193, 193, 202, 202, 228, 228, 236, 236, 245, 245, 259, 259, 267, 267, 267, 267, 270, 270, 272, 272, 292, 292, 293, 293, 294, 294, 295, 295, 296, 296, 297, 297, 305, 305, 306, 306, 330, 330, 331, 331, 334, 334, 336, 336, 384, 384, 385, 385, 387, 387, 389, 389, 467, 467, 471, 471, 476, 476, 480, 480, 684, 684, 684, 684, 688, 688, 689, 689, 754, 754, 754, 754, 762, 762, 764, 764, 765, 765, 774, 774, 775, 775, 787, 787, 795, 795, 813, 813, 821, 821, 821, 821], "q = (0, 1/2, 1/2)": [32, 32, 36, 36, 53, 53, 55, 55, 58, 58, 61, 61, 65, 65, 67, 67, 83, 83, 83, 83, 87, 87, 91, 91, 113, 113, 114, 114, 115, 115, 120, 120, 151, 151, 151, 151, 163, 163, 165, 165, 168, 168, 169, 169, 171, 171, 174, 174, 186, 186, 190, 190, 194, 194, 202, 202, 230, 230, 230, 230, 251, 251, 255, 255, 267, 267, 267, 267, 270, 270, 271, 271, 292, 292, 292, 292, 294, 294, 295, 295, 296, 296, 297, 297, 305, 305, 306, 306, 330, 330, 331, 331, 334, 334, 336, 336, 384, 384, 385, 385, 387, 387, 389, 389, 467, 467, 470, 470, 476, 476, 480, 480, 684, 684, 684, 684, 688, 688, 689, 689, 755, 755, 758, 758, 759, 759, 761, 761, 767, 767, 772, 772, 778, 778, 780, 780, 804, 804, 809, 809, 818, 818, 823, 823], "q = (1/2, 1/2, 0)": [34, 34, 34, 34, 61, 61, 61, 61, 67, 67, 67, 67, 71, 71, 71, 71, 82, 82, 82, 82, 84, 84, 84, 84, 115, 115, 115, 115, 121, 121, 121, 121, 153, 153, 153, 153, 159, 159, 159, 159, 167, 167, 167, 167, 168, 168, 168, 168, 186, 186, 186, 186, 196, 196, 196, 196, 236, 236, 236, 236, 237, 237, 237, 237, 269, 269, 269, 269, 274, 274, 274, 274, 292, 292, 292, 292, 293, 293, 293, 293, 295, 295, 295, 295, 305, 305, 305, 305, 334, 334, 334, 334, 336, 336, 336, 336, 386, 386, 386, 386, 386, 386, 386, 386, 471, 471, 471, 471, 472, 472, 472, 472, 685, 685, 685, 685, 687, 687, 687, 687, 746, 746, 746, 746, 752, 752, 752, 752, 765, 765, 765, 765, 777, 777, 777, 777, 814, 814, 814, 814, 824, 824, 824, 824], "q = (1/2, 1/2, 1/2)": [34, 34, 34, 34, 61, 61, 61, 61, 66, 66, 66, 66, 72, 72, 72, 72, 82, 82, 82, 82, 84, 84, 84, 84, 115, 115, 115, 115, 121, 121, 121, 121, 153, 153, 153, 153, 159, 159, 159, 159, 166, 166, 166, 166, 169, 169, 169, 169, 186, 186, 186, 186, 196, 196, 196, 196, 236, 236, 236, 236, 237, 237, 237, 237, 269, 269, 269, 269, 274, 274, 274, 274, 292, 292, 292, 292, 293, 293, 293, 293, 295, 295, 295, 295, 305, 305, 305, 305, 334, 334, 334, 334, 336, 336, 336, 336, 386, 386, 386, 386, 386, 386, 386, 386, 471, 471, 471, 471, 472, 472, 472, 472, 685, 685, 685, 685, 687, 687, 687, 687, 746, 746, 746, 746, 752, 752, 752, 752, 768, 768, 768, 768, 772, 772, 772, 772, 818, 818, 818, 818, 821, 821, 821, 821]}, "dispersion_cm-1": {"(ζ, 0, 0)": {"ζ = 0": [0, 0, 0, 15, 20, 21, 26, 30, 35, 35, 37, 37, 41, 47, 50, 50, 53, 53, "…", 815, 827, 830, 836, 847], "ζ = 1/4*": [12, 14, 15, 21, 24, 29, 34, 38, 38, 43, 44, 46, 47, 49, 50, "…", 817, 821, 826, 834, 842], "ζ = 1/2": [18, 18, 27, 27, 30, 30, 35, 35, 39, 39, 49, 49, 53, 53, 59, 59, 61, 61, 65, 65, 71, 71, 89, 89, 92, 92, 96, 96, 117, 117, "…", 783, 783, 798, 798, 805, 805, 822, 822, 835, 835]}, "(0, ζ, 0)": {"ζ = 0": [0, 0, 0, 15, 20, 21, 26, 30, 35, 35, 37, 37, 42, 47, 50, 50, 53, 53, "…", 815, 829, 830, 835, 847], "ζ = 1/4*": [25, 28, 31, 31, 34, 37, 37, 41, 46, 51, 52, 53, 54, 55, 62, "…", 807, 816, 824, 827, 833], "ζ = 1/2": [32, 32, 36, 36, 53, 53, 54, 54, 59, 59, 61, 61, 64, 64, 67, 67, 82, 82, 84, 84, 87, 87, 91, 91, 112, 112, 115, 115, 115, 115, "…", 787, 787, 795, 795, 813, 813, 821, 821, 821, 821]}, "(0, 0, ζ)": {"ζ = 0": [0, 0, 0, 15, 20, 21, 26, 30, 35, 35, 37, 37, 41, 47, 50, 50, 53, 53, "…", 815, 830, 835, 847, 851], "ζ = 1/4*": [6, 7, 14, 14, 18, 23, 27, 31, 33, 34, 35, 38, 41, 41, 49, "…", 814, 830, 834, 848, 851], "ζ = 1/2": [10, 10, 13, 13, 28, 28, 29, 29, 30, 30, 34, 34, 40, 40, 51, 51, 52, 52, 65, 65, 71, 71, 88, 88, 90, 90, 98, 98, 109, 109, "…", 787, 787, 796, 796, 812, 812, 832, 832, 849, 849]}}, "density_of_states": {"bin_width_cm-1": 50, "percent_of_modes": [6, 12, 6, 14, 6, 12, 10, 5, 2, 3, 1, 0, 0, 5, 2, 10, 5]}, "mean_frequency_cm-1": 340, "mean_frequency_by_element_cm-1": {"V": 391, "F": 330}, "debye_temperature_of_the_mean_frequency_K": 652, "widest_gap_cm-1": 150, "branch_groups": [{"branches": 88, "range_cm-1": [0, 316], "kinetic_energy_percent": {"F": 85, "V": 15}}, {"branches": 8, "range_cm-1": [326, 339], "kinetic_energy_percent": {"F": 73, "V": 27}}, {"branches": 8, "range_cm-1": [378, 402], "kinetic_energy_percent": {"F": 95}}, {"branches": 8, "range_cm-1": [430, 528], "kinetic_energy_percent": {"F": 99}}, {"branches": 8, "range_cm-1": [678, 709], "kinetic_energy_percent": {"F": 94}}, {"branches": 24, "range_cm-1": [735, 851], "kinetic_energy_percent": {"F": 68, "V": 32}}], "zero_point_energy_meV_per_atom": 63.2, "vibrational_free_energy_meV_per_atom": {"50 K": 63, "100 K": 59, "200 K": 46, "298 K": 25, "600 K": -77, "1000 K": -268}, "vibrational_entropy_J_per_K_mol_atoms": {"50 K": 3.4, "100 K": 8.4, "200 K": 17.4, "298 K": 24.4, "600 K": 39.4, "1000 K": 51.5}, "isochoric_heat_capacity_J_per_K_mol_atoms": {"50 K": 4.9, "100 K": 9.9, "200 K": 16.0, "298 K": 19.3, "600 K": 23.1, "1000 K": 24.2}, "isochoric_specific_heat_at_298_K_J_per_g_K": 0.794, "mean_on_site_force_constant_N_per_m": {"V": 721, "F": 186}, "rms_displacement_along_one_axis_at_298_K_Å": null, "rms_displacement_along_one_axis_at_0_K_Å": null, "rms_displacement_by_axis_at_298_K_Å": null}, "structure": {"cell": {"a": 7.327, "b": 5.378, "c": 15.786}, "sites": [["V", "4c", 0.045, 0.25, 0.1419], ["V", "4c", 0.1016, 0.25, 0.6206], ["F", "4c", 0.0152, 0.25, 0.7223], ["F", "4c", 0.0244, 0.25, 0.2509], ["F", "4c", 0.1507, 0.25, 0.0439], ["F", "4c", 0.2578, 0.25, 0.538], ["F", "8d", 0.0307, 0.5141, 0.4167], ["F", "8d", 0.1035, 0.5144, 0.8777], ["F", "8d", 0.233, 0.5007, 0.1686]], "relaxed_in": "r²SCAN+rVV10", "starting_structure": "a measured one from the Crystallography Open Database"}, "ground_state": {"method": "r²SCAN+rVV10", "program": "dft", "energy_above_hull_meV_per_atom": 0, "magnetic_order": "none"}, "notes_on_the_results": {"notes": ["The mode of 10 cm⁻¹ at q = (0, 0, 1/2) is within the calculation's noise of zero, and so might be imaginary.", "The zone's boundary is listed only where a wave doubles the cell. The softest mode there has 71% of its kinetic energy on F and 29% on V, and moves the atoms mostly along b. F moves furthest.", "A mode at Γ or on the zone's boundary is too soft, beside the calculation's noise, to be sure of its frequency or that it's real, so the displacements are unsettled and may be far off, and the sums at 50 to 200 K are less sure than the rest.", "The remaining notes are on the crystal's structure and ground state.", "Its volume ends 9% smaller than in the measured structure from which it began. The calculation leaves out thermal and zero-point expansion."]}, "run_times": {"this_property": ["r²SCAN+rVV10 single point, 181 runs: from 24 s (48 atoms, 32 k-points) to 73 s (96 atoms, 16 k-points) on 16 vCPUs (AMD EPYC), summing to 2.3 h.", "r²SCAN DFPT permittivity and Born charges with their ground state (48 atoms, 18 k-points, further k-points of its own for the field's response): 53 s on 16 vCPUs (AMD EPYC).", "phonopy, phonon spectrum and thermal properties from given force constants (48 atoms): 12 s on 4 vCPUs (AMD EPYC).", "phonopy, phonon density of states from given force constants (48 atoms): 4 s on 4 vCPUs (AMD EPYC).", "phonopy, phonon dispersion from given force constants (48 atoms): 3 s on 4 vCPUs (AMD EPYC).", "Together these used 37 vCPU-hours."]}}